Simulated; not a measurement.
{"formula": "MnBr2", "space_group": "P-3m1", "property": "cell", "units": {"volume": "Å³ per atom", "a": "Å", "c": "Å"}, "notes": ["A calculated cell leaves out zero-point and thermal expansion, unless its method names them.", "The starting structure is a calculated one from the Materials Project, with 3 atoms in the primitive cell.", "The ground states with a U are in r²SCAN+U+rVV10 (U = 1.7 eV on Mn) and PBE+U (U = 3.9 eV on Mn).", "Each ground state has the lowest of a few collinear magnetic orders, which needn't be the real crystal's.", "A method without structure_from relaxed the crystal itself. Its time sums all of its runs on this crystal, with any search of magnetic orders. A method with structure_from starts from that ground state, whose runs its time leaves out, and so does one with relaxed_again_from, which then relaxes the crystal by its own method. Runs on elements and free atoms, which many crystals share, are mostly left out too. Machines differ, so like runs' times can differ severalfold. K-points are counted before symmetry."], "caution": "Some of these results are doubtful; see the notes after them.", "calculated": {"learned potentials": [{"method": "MACE-MPA-0 (a learned potential that was trained on PBE), at its own relaxed structure and not DFT's", "program": "UPET 0.3.1; MACE 0.3.16; ASE 3.30", "calculation": "a look by learned potentials", "notes": ["If its parts are held together only weakly, the volume can be far off, since the energy then changes little with the gaps between them and no potential has dispersion."], "values": {"volume": 29.78}, "vCPU_hours": 0.43, "longest_run": "The learned potentials MACE-MPA-0, PET-MAD, PET-OMat and PET-OMATPES, relaxation in each (40 atoms): 3.2 min on 4 vCPUs (AMD EPYC)", "time_is_shared_with": ["PET-OMATPES"]}, {"method": "PET-OMATPES (a learned potential that was trained on r²SCAN), at its own relaxed structure and not DFT's", "program": "UPET 0.3.1; MACE 0.3.16; ASE 3.30", "calculation": "a look by learned potentials", "notes": ["If its parts are held together only weakly, the volume can be far off, since the energy then changes little with the gaps between them and no potential has dispersion."], "values": {"volume": 28.0}, "vCPU_hours": 0.43, "longest_run": "The learned potentials MACE-MPA-0, PET-MAD, PET-OMat and PET-OMATPES, relaxation in each (40 atoms): 3.2 min on 4 vCPUs (AMD EPYC)", "time_is_shared_with": ["MACE-MPA-0"]}], "the local density approximation": [{"method": "LDA", "program": "our DFT code", "values": {"volume": 24.15, "a": 3.718, "c": 6.051}, "magnetic_order": "antiferromagnetic", "vCPU_hours": 0.28, "longest_run": "Our DFT code, LDA single point with band energies (12 atoms, 216 k-points, bands at 78 k-points, spin-polarised): 10 s on 16 vCPUs (AMD EPYC)"}], "GGAs": [{"method": "BLYP", "program": "our DFT code", "caution": "Some of these results are doubtful; see the notes after them.", "values": {"volume": 51.8, "a": 3.979, "c": 11.332}, "magnetic_order": "antiferromagnetic", "vCPU_hours": 0.75, "longest_run": "Our DFT code, BLYP relaxation (6 atoms, 288 k-points, spin-polarised, cell with vacuum, 15 steps): 73 s on 16 vCPUs (Intel Xeon)"}, {"method": "PBE", "program": "VASP 6.6.1", "values": {"volume": 31.4, "a": 3.876, "c": 7.239}, "magnetic_order": "antiferromagnetic"}, {"method": "PBE", "program": "our DFT code", "values": {"volume": 31.39, "a": 3.875, "c": 7.242}, "magnetic_order": "antiferromagnetic", "vCPU_hours": 0.53, "longest_run": "Our DFT code, PBE relaxation (6 atoms, 288 k-points, spin-polarised, 8 steps): 39 s on 16 vCPUs (Intel Xeon)"}, {"method": "PBEsol", "program": "our DFT code", "values": {"volume": 26.9, "a": 3.783, "c": 6.512}, "magnetic_order": "antiferromagnetic", "vCPU_hours": 0.34, "longest_run": "Our DFT code, PBEsol relaxation (6 atoms, 288 k-points, spin-polarised, 4 steps): 13 s on 16 vCPUs (AMD EPYC)"}, {"method": "PBEsol", "program": "VASP 6.6.1", "values": {"volume": 26.91, "a": 3.784, "c": 6.509}, "magnetic_order": "antiferromagnetic"}, {"method": "revPBE", "program": "our DFT code", "caution": "Some of these results are doubtful; see the notes after them.", "values": {"volume": 38.68, "a": 3.939, "c": 8.634}, "magnetic_order": "antiferromagnetic", "vCPU_hours": 0.92, "longest_run": "Our DFT code, revPBE single point with band energies (12 atoms, 144 k-points, bands at 65 k-points, spin-polarised): 61 s on 16 vCPUs (Intel Xeon)"}, {"method": "RPBE", "program": "our DFT code", "caution": "Some of these results are doubtful; see the notes after them.", "values": {"volume": 35.53, "a": 3.958, "c": 7.859}, "magnetic_order": "antiferromagnetic", "vCPU_hours": 0.45, "longest_run": "Our DFT code, RPBE single point with band energies (12 atoms, 144 k-points, bands at 30 k-points, spin-polarised): 16 s on 16 vCPUs (AMD EPYC)"}], "GGAs with dispersion forces": [{"method": "BEEF-vdW", "program": "VASP 6.6.1", "values": {"volume": 29.56, "a": 3.933, "c": 6.617}, "magnetic_order": "antiferromagnetic"}, {"method": "optB86b-vdW", "program": "VASP 6.6.1", "values": {"volume": 26.25, "a": 3.823, "c": 6.224}, "magnetic_order": "antiferromagnetic"}, {"method": "optB88-vdW", "program": "VASP 6.6.1", "values": {"volume": 26.63, "a": 3.851, "c": 6.218}, "magnetic_order": "antiferromagnetic"}, {"method": "PBE+D3", "program": "our DFT code", "caution": "Some of these results are doubtful; see the notes after them.", "values": {"volume": 25.97, "a": 3.805, "c": 6.215}, "magnetic_order": "antiferromagnetic", "vCPU_hours": 0.37, "longest_run": "Our DFT code, PBE+D3 relaxation (6 atoms, 288 k-points, spin-polarised, 6 steps): 19 s on 16 vCPUs (AMD EPYC)"}, {"method": "rev-vdW-DF2", "program": "VASP 6.6.1", "values": {"volume": 26.32, "a": 3.829, "c": 6.221}, "magnetic_order": "antiferromagnetic"}, {"method": "revPBE+D3", "program": "our DFT code", "caution": "Some of these results are doubtful; see the notes after them.", "values": {"volume": 25.42, "a": 3.792, "c": 6.126}, "magnetic_order": "antiferromagnetic", "vCPU_hours": 0.58, "longest_run": "Our DFT code, revPBE+D3 single point with band energies (12 atoms, 216 k-points, bands at 50 k-points, spin-polarised): 39 s on 16 vCPUs (Intel Xeon)"}, {"method": "rVV10", "program": "VASP 6.6.1", "values": {"volume": 26.74, "a": 3.872, "c": 6.18}, "magnetic_order": "antiferromagnetic"}, {"method": "vdW-DF-cx", "program": "VASP 6.6.1", "values": {"volume": 26.22, "a": 3.806, "c": 6.269}, "magnetic_order": "antiferromagnetic"}, {"method": "vdW-DF2", "program": "VASP 6.6.1", "values": {"volume": 29.16, "a": 3.981, "c": 6.374}, "magnetic_order": "antiferromagnetic"}, {"method": "vdW-DF3-opt2", "program": "VASP 6.6.1", "values": {"volume": 25.98, "a": 3.817, "c": 6.177}, "magnetic_order": "antiferromagnetic"}], "meta-GGAs": [{"method": "LAK", "program": "VASP 6.6.1", "values": {"volume": 27.97, "a": 3.924, "c": 6.292}, "magnetic_order": "antiferromagnetic"}, {"method": "MS2", "program": "VASP 6.6.1", "values": {"volume": 28.42, "a": 3.843, "c": 6.667}, "magnetic_order": "antiferromagnetic"}, {"method": "revTPSS", "program": "VASP 6.6.1", "caution": "Some of these results are doubtful; see the notes after them.", "values": {"volume": 33.56, "a": 3.839, "c": 7.887}, "magnetic_order": "antiferromagnetic"}, {"method": "r²SCAN", "program": "our DFT code", "values": {"volume": 28.11, "a": 3.863, "c": 6.527}, "magnetic_order": "antiferromagnetic", "vCPU_hours": 0.45, "longest_run": "Our DFT code, r²SCAN relaxation (12 atoms, 144 k-points, spin-polarised, 4 steps): 25 s on 16 vCPUs (AMD EPYC)"}, {"method": "r²SCAN", "program": "VASP 6.6.1", "values": {"volume": 28.05, "a": 3.863, "c": 6.512}, "magnetic_order": "antiferromagnetic"}, {"method": "r²SCAN", "program": "ABINIT 10.8.3", "values": {"volume": 28.18, "a": 3.869, "c": 6.522}, "magnetic_order": "ferromagnetic, undecided"}, {"method": "r²SCAN+D3", "program": "our DFT code", "caution": "Some of these results are doubtful; see the notes after them.", "values": {"volume": 26.56, "a": 3.834, "c": 6.257}, "magnetic_order": "antiferromagnetic", "vCPU_hours": 0.36, "longest_run": "Our DFT code, r²SCAN+D3 single point with band energies (12 atoms, 144 k-points, bands at 44 k-points, spin-polarised): 18 s on 16 vCPUs (AMD EPYC)"}, {"method": "r²SCAN+D4", "program": "our DFT code", "values": {"volume": 26.9, "a": 3.842, "c": 6.312}, "magnetic_order": "antiferromagnetic", "vCPU_hours": 0.34, "longest_run": "Our DFT code, r²SCAN+D4 single point with band energies (12 atoms, 144 k-points, bands at 76 k-points, spin-polarised): 17 s on 16 vCPUs (Intel Xeon)"}, {"method": "r²SCAN+rVV10", "program": "our DFT code", "values": {"volume": 26.47, "a": 3.831, "c": 6.246}, "magnetic_order": "antiferromagnetic", "vCPU_hours": 0.51, "longest_run": "Our DFT code, r²SCAN+rVV10 single point with band energies (12 atoms, 144 k-points, bands at 76 k-points, spin-polarised): 34 s on 16 vCPUs (Intel Xeon)"}, {"method": "SCAN", "program": "VASP 6.6.1", "values": {"volume": 27.48, "a": 3.849, "c": 6.425}, "magnetic_order": "antiferromagnetic"}], "functionals with a Hubbard U": [{"method": "PBE+U", "program": "our DFT code", "values": {"volume": 32.53, "a": 3.944, "c": 7.244}, "magnetic_order": "ferromagnetic, undecided", "vCPU_hours": 0.14, "longest_run": "Our DFT code, PBE+U relaxation (6 atoms, 72 k-points, spin-polarised, 9 steps): 10 s on 4 vCPUs (AMD EPYC)"}, {"method": "r²SCAN+U+rVV10", "program": "our DFT code", "values": {"volume": 26.86, "a": 3.861, "c": 6.243}, "magnetic_order": "antiferromagnetic", "vCPU_hours": 0.25, "longest_run": "Our DFT code, r²SCAN+U+rVV10 relaxation (6 atoms, 288 k-points, spin-polarised, 5 steps): 13 s on 16 vCPUs (AMD EPYC)"}], "hybrid functionals": [{"method": "B3LYP", "program": "our DFT code", "caution": "Some of these results are doubtful; see the notes after them.", "values": {"volume": 49.5, "a": 3.964, "c": 10.912}, "magnetic_order": "antiferromagnetic, undecided", "vCPU_hours": 3.6, "longest_run": "Our DFT code, B3LYP relaxation (12 atoms, 16 k-points, spin-polarised, 19 steps): 4.1 min on 16 vCPUs (Intel Xeon)"}, {"method": "HSE06", "program": "our DFT code", "values": {"volume": 31.36, "a": 3.888, "c": 7.186}, "magnetic_order": "antiferromagnetic, undecided", "vCPU_hours": 2.3, "longest_run": "Our DFT code, HSE06 relaxation (12 atoms, 16 k-points, spin-polarised, 8 steps): 2.0 min on 16 vCPUs (Intel Xeon)"}, {"method": "HSE06+D3", "program": "our DFT code", "caution": "Some of these results are doubtful; see the notes after them.", "values": {"volume": 25.74, "a": 3.821, "c": 6.106}, "magnetic_order": "antiferromagnetic", "vCPU_hours": 1.6, "longest_run": "Our DFT code, HSE06+D3 single point (12 atoms, 16 k-points, spin-polarised): 72 s on 16 vCPUs (AMD EPYC)"}, {"method": "HSEsol", "program": "our DFT code", "values": {"volume": 27.89, "a": 3.835, "c": 6.568}, "magnetic_order": "antiferromagnetic", "vCPU_hours": 4.0, "longest_run": "Our DFT code, HSEsol relaxation (12 atoms, 16 k-points, spin-polarised, 7 steps): 7.0 min on 16 vCPUs (Intel Xeon)"}, {"method": "PBE0", "program": "our DFT code", "values": {"volume": 31.34, "a": 3.887, "c": 7.188}, "magnetic_order": "antiferromagnetic, undecided", "vCPU_hours": 2.5, "longest_run": "Our DFT code, PBE0 relaxation (12 atoms, 9 k-points, spin-polarised, 6 steps): 1.8 min on 16 vCPUs (Intel Xeon)"}, {"method": "r²SCAN0", "program": "our DFT code", "values": {"volume": 28.44, "a": 3.885, "c": 6.529}, "magnetic_order": "antiferromagnetic, undecided", "vCPU_hours": 2.0, "longest_run": "Our DFT code, r²SCAN0 single point (12 atoms, 16 k-points, spin-polarised): 2.7 min on 16 vCPUs (AMD EPYC)"}, {"method": "r²SCANh", "program": "our DFT code", "values": {"volume": 28.25, "a": 3.876, "c": 6.514}, "magnetic_order": "antiferromagnetic", "vCPU_hours": 1.8, "longest_run": "Our DFT code, r²SCANh single point (12 atoms, 16 k-points, spin-polarised): 2.3 min on 16 vCPUs (AMD EPYC)"}]}, "without_a_value": [{"methods": ["AM05 in VASP", "OFR2 in VASP"], "why": "It gave no result. The electrons did not reach self-consistency."}, {"methods": ["r²SCAN-L in VASP"], "why": "Our set-up doesn't run it."}], "notes_on_the_results": {"notes_on_several_methods": [{"methods": ["BLYP", "revPBE", "revTPSS", "B3LYP"], "note": "Its relaxation moved far from the starting structure, so its bonding may differ from the real crystal's."}, {"methods": ["BLYP", "revPBE", "RPBE", "B3LYP"], "note": "Its layers, chains or molecules are all but unbound in this functional, so its volume probably depends on where the relaxation stopped."}, {"methods": ["PBE+D3", "revPBE+D3", "r²SCAN+D3", "HSE06+D3"], "note": "D3's coefficients change steeply with this crystal's size, which may have given it a false cell, energy, modulus or magnetic order."}]}}